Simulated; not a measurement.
{"material": "GaN with Mg on 16.7% of the cation sites and Si on 16.7% of the cation sites, as a (0001) film at +2% biaxial strain", "wanted": "its permittivity, stiffness and piezoelectric constants", "series": ["GaN with 8 Mg on cation sites and 8 X on cation sites, in a cell of 48 formula units, as a film at +2% strain: the element X changes", "GaN with n Mg on cation sites and n Si on cation sites, in a cell of 48 formula units, as a film at +2% strain: the number n changes", "GaN with 8 Mg on cation sites and 8 Si on cation sites, in a cell of 48 formula units, as a film: the strain changes", "GaN with 8 X on cation sites and 8 Si on cation sites, in a cell of 48 formula units, as a film at +2% strain: the element X changes"], "method": "Plane-wave PAW DFT in our DFT code, at 0 K, in a neutral periodic cell of 48 formula units, Ga32Mg8Si8N48, with a smooth cutoff centred at 570 eV (510 in HSE06). Structures were searched with the learned potential PET-MAD, and relaxed on the forces of r²SCAN+rVV10. The cations are in one fixed quasi-random arrangement. The film is a bulk cell with no surfaces, whose plane is held at this strain from the same composition's stress-free wurtzite phase (positive is tensile). Its height is free. Values in r²SCAN, PBEsol and LDA are each relaxed again in that functional, on its own lattice. Gaps are between the last filled and the first empty level on four k-points that include Γ, after a search for lower electronic states, and HSE06's are on the r²SCAN+rVV10 structures. Optical permittivities and Born charges are by perturbation theory, on k-points that our DFT code refines. The ions' harmonic response, the stiffness and the Berry phases are by finite differences on a shifted 2×2×2 k-mesh.", "definitions": "Permittivities are relative and at fixed strain, stiffnesses are at fixed field, and piezoelectric constants are the proper ones. All are those of one domain, with no part from moving walls, hopping defects or a change of phase. Axis 3 is c, from a cation to the anion that it bonds along c, and the tensors are averaged about it. d33f = e33/C33 and e31f = e31 − e33·C13/C33 are a clamped film's, kt² = e33²/(e33² + ε₀·ε33·C33), and the sound speed is the longitudinal one at open circuit. Stiffnesses are the slopes of the stress in the strained state, and C13 is that of σ3. The effective polar frequency is that at which one vibration with all the Born charges' strength would give the ions' part of the permittivity. The shifts are means along axis 3, for a field or a strain along it, and linearity is tested only there. Coordinations are Hoppe's effective ones.", "known_errors": ["Mean errors of r²SCAN+rVV10 against measurements at room temperature, with marks that were set beforehand: undoped wurtzites' stiffness, 5% on 15 values (mark 10%); undoped wurtzites' piezoelectric constants, 17% on 6 values (mark 20%); undoped wurtzites' static permittivity, 8% on 5 values (mark 15%); d33 in wurtzite alloys other than AlScN, 57% on 4 values (mark 30%), which misses; their gain in d33, 37% on 6 changes with doping (mark 50%); wurtzites' optical permittivity, 12% on 11 values (mark 10%) and 37% on 5 changes with doping (mark 50%), which misses.", "For GaN alone, the sizes were off by these amounts: static permittivity +0 to +1% (2 values); stiffness −2 to +5% (5 values); optical permittivity +1% (1 value).", "Most alloys' measured values are films' or resonators', and laboratories differ by up to about half, so that error may not all be the method's. Strained films, GaN's piezoelectric constants and hosts other than AlN, GaN and ZnO weren't checked against measurements.", "Against denser k-meshes, in three alloys, the semilocal permittivities, stiffnesses and e33 moved by 0.2% at most, and the shears' e by under 2%.", "In 8 polar cells VASP, along our DFT code's patterns of shifts, differed on average by 12.6% in the ions' part of ε33, 1.2% in e33 and 0.3% in C33.", "In 12 nitride alloys, the standard deviation between two or three quasi-random arrangements was 0 to 8% in e33, 1 to 12% in d33f and 0 to 5% in ε33."], "phases": {"wurtzite": {"static_permittivity_33": {"r²SCAN+rVV10": 10.72, "r²SCAN": 10.79, "PBEsol": 11.45, "LDA": 11.0}, "static_permittivity_11": {"r²SCAN+rVV10": 10.21, "r²SCAN": 10.32, "PBEsol": 10.86, "LDA": 10.44}, "optical_permittivity_33": {"r²SCAN+rVV10": 5.21, "r²SCAN": 5.2, "PBEsol": 5.71, "LDA": 5.53}, "optical_permittivity_11": {"r²SCAN+rVV10": 5.16, "r²SCAN": 5.15, "PBEsol": 5.63, "LDA": 5.46}, "e33_C_per_m2": {"r²SCAN+rVV10": 1.23, "r²SCAN": 1.16, "PBEsol": 1.21, "LDA": 1.28}, "e31_C_per_m2": {"r²SCAN+rVV10": -0.28, "r²SCAN": -0.24, "PBEsol": -0.27, "LDA": -0.31}, "e15_C_per_m2": {"r²SCAN+rVV10": -0.18, "r²SCAN": -0.15, "PBEsol": -0.18, "LDA": -0.21}, "d33f_pm_per_V": {"r²SCAN+rVV10": 3.84, "r²SCAN": 3.66, "PBEsol": 4.05, "LDA": 4.01}, "e31f_C_per_m2": {"r²SCAN+rVV10": -0.63, "r²SCAN": -0.57, "PBEsol": -0.63, "LDA": -0.69}, "thickness_coupling_kt2_percent": {"r²SCAN+rVV10": 4.7, "r²SCAN": 4.3, "PBEsol": 4.6, "LDA": 5.0}, "C33_GPa": {"r²SCAN+rVV10": 319, "r²SCAN": 317, "PBEsol": 300, "LDA": 320}, "C11_GPa": {"r²SCAN+rVV10": 308, "r²SCAN": 304, "PBEsol": 288, "LDA": 307}, "C12_GPa": {"r²SCAN+rVV10": 101, "r²SCAN": 97, "PBEsol": 95, "LDA": 103}, "C13_GPa": {"r²SCAN+rVV10": 93, "r²SCAN": 90, "PBEsol": 89, "LDA": 95}, "C44_GPa": {"r²SCAN+rVV10": 99, "r²SCAN": 99, "PBEsol": 92, "LDA": 96}, "sound_speed_along_c_km_per_s": {"r²SCAN+rVV10": 8.16, "r²SCAN": 8.13, "PBEsol": 7.93, "LDA": 8.1}, "gap_eV": {"r²SCAN+rVV10": 2.02, "r²SCAN": 2.02, "PBEsol": 1.53, "LDA": 1.74, "HSE06": 2.9}, "lattice_constants_A": {"r²SCAN+rVV10": [3.228, 5.068], "r²SCAN": [3.235, 5.079], "PBEsol": [3.235, 5.08], "LDA": [3.206, 5.035]}, "what_explains_them_in_r²SCAN+rVV10": {"c_over_a": 1.57, "mean_u": 0.3832, "least_and_most_buckling_of_a_column_A": [0.46, 0.75], "volume_per_cation_site_A3": 22.87, "density_g_per_cm3": 5.027, "by_element": {"Ga": {"coordination": 3.9, "bond_A": 1.955, "bader_charge_e": 1.65, "born_charge_11_33_e": [2.66, 2.77], "shift_against_N_pm_per_MV_per_cm": 0.27, "shift_against_N_pm_per_percent_of_strain": 0.96}, "Mg": {"coordination": 3.9, "bond_A": 2.059, "bader_charge_e": 1.7, "born_charge_11_33_e": [1.88, 2.02], "shift_against_N_pm_per_MV_per_cm": 0.28, "shift_against_N_pm_per_percent_of_strain": 1.51}, "Si": {"coordination": 3.9, "bond_A": 1.785, "bader_charge_e": 3.12, "born_charge_11_33_e": [3.16, 3.21], "shift_against_N_pm_per_MV_per_cm": 0.17, "shift_against_N_pm_per_percent_of_strain": 0.57}, "N": {"coordination": 3.6, "bond_A": 1.921, "bader_charge_e": -1.91, "born_charge_11_33_e": [-2.62, -2.72]}}, "mean_stress_in_the_plane_GPa": 7.7, "effective_polar_frequency_11_33_per_cm": [526, 523], "ions'_part_of_the_permittivity_33": {"linear": 5.51, "between fields of ±1 MV/cm": 5.5}, "with_the_ions_clamped": {"e33_C_per_m2": -0.63, "C33_GPa": 429}, "ions'_part_of_e33_C_per_m2": {"linear": 1.86, "between strains of ±0.5%": 1.86}}}}, "changes": {"from": "GaN with Mg on 16.7% of the cation sites and Si on 16.7% of the cation sites, as a (0001) film at 0% biaxial strain", "the wurtzite phase's static permittivity along c": {"r²SCAN+rVV10": 0.26, "r²SCAN": 0.23, "PBEsol": 0.31, "LDA": 0.29, "methods_agree_on_the_sign": "yes"}, "the wurtzite phase's e33, in C/m²": {"r²SCAN+rVV10": 0.31, "r²SCAN": 0.31, "PBEsol": 0.31, "LDA": 0.31, "methods_agree_on_the_sign": "yes"}, "the wurtzite phase's d33 with its plane clamped, in pm/V": {"r²SCAN+rVV10": 1.29, "r²SCAN": 1.27, "PBEsol": 1.38, "LDA": 1.32, "methods_agree_on_the_sign": "yes"}, "the wurtzite phase's thickness coupling kt², in %": {"r²SCAN+rVV10": 2.2, "r²SCAN": 2.2, "PBEsol": 2.2, "LDA": 2.3, "methods_agree_on_the_sign": "yes"}, "the wurtzite phase's C33, in GPa": {"r²SCAN+rVV10": -41, "r²SCAN": -39, "PBEsol": -39, "LDA": -42, "methods_agree_on_the_sign": "yes"}}, "r²SCAN+rVV10_structure_of_the_wurtzite_phase": {"cell_A": [[9.684, 0.0, 0.0], [0.0, 11.183, 0.0], [0.0, 0.0, 10.135]], "fractional_positions": {"Ga": "0.9985 0.9922 0.0000; 0.1713 0.2486 0.0017; 0.0039 0.1651 0.2503; 0.0021 0.9959 0.5022; 0.1710 0.2514 0.5032; 0.0021 0.1664 0.7502; 0.1652 0.4173 0.7456; 0.9931 0.6658 0.2468; 0.1700 0.9155 0.2496; 0.0057 0.5007 0.4999; 0.0014 0.6658 0.7486; 0.1672 0.9104 0.7501; 0.3312 0.1637 0.2485; 0.4965 0.4204 0.2518; 0.4964 0.2491 0.5045; 0.3312 0.5034 0.0017; 0.4979 0.7468 0.9969; 0.5029 0.9228 0.2511; 0.5076 0.7554 0.5009; 0.5002 0.9130 0.7553; 0.8356 0.2536 0.9992; 0.6655 0.1702 0.2488; 0.6659 0.0026 0.5038; 0.8353 0.2475 0.5006; 0.6625 0.1720 0.7510; 0.8355 0.4178 0.7470; 0.6666 0.4988 0.9995; 0.8270 0.9184 0.2521; 0.6652 0.5008 0.5012; 0.8348 0.7533 0.5031; 0.6674 0.6654 0.7504; 0.8345 0.9203 0.7547", "Mg": "0.1664 0.4154 0.2456; 0.3344 0.9975 0.9896; 0.3336 0.9971 0.5042; 0.3370 0.1664 0.7507; 0.4996 0.4176 0.7464; 0.3330 0.6697 0.7424; 0.6651 0.0049 0.9944; 0.8283 0.7506 0.9956", "Si": "0.0010 0.5002 0.0015; 0.1707 0.7406 0.0005; 0.1589 0.7482 0.4974; 0.4977 0.2581 0.0028; 0.3359 0.6611 0.2511; 0.3251 0.4978 0.5033; 0.8337 0.4199 0.2488; 0.6680 0.6642 0.2552", "N": "0.9991 0.9949 0.1938; 0.1656 0.2433 0.1899; 0.0025 0.1651 0.4412; 0.1767 0.4249 0.4457; 0.0035 0.9999 0.6919; 0.1595 0.2548 0.6928; 0.0023 0.1651 0.9443; 0.1532 0.4240 0.9503; 0.9787 0.4986 0.1791; 0.1804 0.7361 0.1824; 0.0094 0.6696 0.4385; 0.1595 0.8933 0.4389; 0.9990 0.5018 0.6891; 0.1560 0.7482 0.6679; 0.0207 0.6527 0.9521; 0.1564 0.8867 0.9461; 0.3335 0.9956 0.1962; 0.5010 0.2575 0.1824; 0.3334 0.1736 0.4378; 0.4839 0.4313 0.4433; 0.3309 0.9896 0.7059; 0.5071 0.2497 0.6863; 0.3496 0.1853 0.9538; 0.4972 0.4119 0.9570; 0.3393 0.5157 0.1944; 0.5011 0.7291 0.2054; 0.3146 0.6604 0.4316; 0.5093 0.9131 0.4385; 0.3246 0.4998 0.6720; 0.5105 0.7491 0.6848; 0.3201 0.6686 0.9472; 0.5035 0.9040 0.9437; 0.6679 0.0056 0.1962; 0.8329 0.2694 0.1944; 0.6672 0.1725 0.4386; 0.8381 0.4201 0.4236; 0.6683 0.0034 0.6954; 0.8354 0.2518 0.6922; 0.6550 0.1923 0.9475; 0.8494 0.4275 0.9437; 0.6796 0.5057 0.2028; 0.8154 0.7426 0.2026; 0.6696 0.6642 0.4288; 0.8338 0.9172 0.4443; 0.6776 0.5030 0.6866; 0.8362 0.7498 0.6945; 0.6563 0.6568 0.9408; 0.8385 0.9204 0.9398"}}, "run_times": ["one phase's search with PET-MAD, and its r²SCAN+rVV10 relaxations in our DFT code, 2 runs (96 atoms): 163 to 224 s each on 8 vCPUs (AMD EPYC).", "one phase's r²SCAN+rVV10 relaxations in our DFT code as a clamped film, with starts and steps from PET-MAD (96 atoms): 96 s on 8 vCPUs (Intel Xeon).", "r²SCAN+rVV10 relaxations and responses to fields and strains, for 1 phase, in our DFT code (96 atoms): 3,686 s on 16 vCPUs (Intel Xeon).", "the phases relaxed again in r²SCAN, in our DFT code, with steps from PET-MAD (96 atoms): 189 s on 8 vCPUs (Intel Xeon).", "r²SCAN relaxations and responses to fields and strains, for 1 phase, in our DFT code (96 atoms): 3,532 s on 16 vCPUs (AMD EPYC).", "the phases relaxed again in PBEsol, in our DFT code, with steps from PET-MAD (96 atoms): 71 s on 8 vCPUs (Intel Xeon).", "PBEsol relaxations and responses to fields and strains, for 1 phase, in our DFT code (96 atoms): 2,086 s on 16 vCPUs (AMD EPYC).", "the phases relaxed again in LDA, in our DFT code, with steps from PET-MAD (96 atoms): 96 s on 8 vCPUs (Intel Xeon).", "LDA relaxations and responses to fields and strains, for 1 phase, in our DFT code (96 atoms): 1,977 s on 16 vCPUs (AMD EPYC).", "HSE06 single points in our DFT code, with a search for lower electronic states (96 atoms): 12 s on one H100."]}